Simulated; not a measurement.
{"formula": "Sr4Pd3Au", "space_group": "Pmm2", "property": "relaxed structure and formation energy", "method": {"name": "r²SCAN", "program": "dft", "known_error": "On alloys and other crystals with few anions or none in our tests, it missed measured formation enthalpies by 0.05 eV per atom and volumes by 1.5% on average. Its competing phases and elements may have used one too. Put on one zero, their energies agreed within 0.13 meV per atom in nine of ten, but about one magnetic run in fifty ended in another state."}, "notes": ["A learned potential took the relaxation's first steps, and DFT finished it. No distortion of lower symmetry was looked for, except any that an order of spins or orbitals brings, so the crystal may be unstable against one.", "The values with spin–orbit coupling rest on a further run, with no atom moved. All the others leave it out.", "The hull is built from a list of measured and predicted phases of these elements, in the same method. Most of those were relaxed by a learned potential and then loosely by DFT, which in a few left the potential's cell as it was.", "In our tests the cohesive energies of 22 transition metals missed by 0.4 eV per atom on average, and a compound carries its elements' errors in proportion.", "The states at the Fermi level are averaged over about 0.1 eV.", "A label such as Sr1 counts that element's sites, in the structure's order.", "Our list of phases has no other structure of this formula, so none was compared."], "values": {"formation_energy_eV_per_atom": -0.672, "energy_above_hull_meV_per_atom": 0, "cohesive_energy_eV_per_atom": 3.53, "band_gap_eV": 0.0, "states_at_fermi_level_per_eV_per_atom": 0.36, "unenhanced_sommerfeld_coefficient_mJ_per_K2_per_mol_of_atoms": 0.84, "density_g_per_cm3": 6.48, "volume_Å3_per_atom": 27.75, "magnetic_order": "none", "formation_energy_with_spin_orbit_eV_per_atom": -0.667, "band_gap_with_spin_orbit_eV": 0.0, "states_at_fermi_level_with_spin_orbit_per_eV_per_atom": 0.37, "dimensions_of_bonding": 3, "is_polar": true, "nearest_neighbours_Å": {"Pd–Pd": 2.82, "Pd–Au": 2.83, "Sr–Pd": 3.17, "Sr–Au": 3.22}, "neighbours": {"Sr1": "4 Au at 3.22 Å, 3 Pd (2 at 3.24 and 1 at 3.27 Å) and 6 Sr (2 at 3.99 and 4 at 4.05 Å)", "Sr2": "5 Pd at 3.23 Å, 2 Au at 3.28 Å and 6 Sr (2 at 3.99 and 4 at 4.00 Å)", "Sr3": "7 Pd (6 at 3.20 and 1 at 3.33 Å) and 6 Sr (2 at 3.83 and 4 at 4.00 Å)", "Sr4": "6 Pd (2 at 3.17 and 4 at 3.20 Å), 1 Au at 3.35 Å and 6 Sr (2 at 3.83 and 4 at 4.05 Å)", "Pd1 and Pd2": "2 Pd at 2.82 Å (108° apart) and 7 Sr at 3.17 to 3.27 Å", "Pd3": "2 Au at 2.83 Å (108° apart) and 7 Sr (4 at 3.23, 2 at 3.24 and 1 at 3.33 Å)", "Au": "2 Pd at 2.83 Å (108° apart) and 7 Sr (4 at 3.22, 2 at 3.28 and 1 at 3.35 Å)"}, "lowest_mixture_of_other_formulas": [{"formula": "SrPd", "space_group": "Cmcm", "share_of_atoms": 0.5, "formation_energy_eV_per_atom": -0.606, "structure_is_from": "the Materials Project"}, {"formula": "Sr2PdAu", "space_group": "P2_1/m", "share_of_atoms": 0.5, "formation_energy_eV_per_atom": -0.735, "structure_is_from": "Alexandria"}], "energy_above_that_mixture_meV_per_atom": -2}, "structure": {"cell": {"a": 4.253, "b": 4.568, "c": 11.429}, "sites": [["Sr", "1a", 0, 0, 0], ["Sr", "1b", 0, 0.5, 0.2864], ["Sr", "1c", 0.5, 0, 0.5056], ["Sr", "1d", 0.5, 0.5, 0.7748], ["Pd", "1a", 0, 0, 0.7143], ["Pd", "1b", 0, 0.5, 0.5692], ["Pd", "1c", 0.5, 0, 0.2139], ["Au", "1d", 0.5, 0.5, 0.0681]], "relaxed_in": "r²SCAN", "before_relaxation": {"source": "a calculated one from the Alexandria database", "space_group": "Pmm2", "cell": {"a": 4.276, "b": 4.604, "c": 11.51}, "sites": [["Sr", "1a", 0, 0, 0], ["Sr", "1b", 0, 0.5, 0.2856], ["Sr", "1c", 0.5, 0, 0.5041], ["Sr", "1d", 0.5, 0.5, 0.7747], ["Pd", "1a", 0, 0, 0.7141], ["Pd", "1b", 0, 0.5, 0.568], ["Pd", "1c", 0.5, 0, 0.2155], ["Au", "1d", 0.5, 0.5, 0.0667]]}}, "notes_on_the_results": {"notes": ["The formation energy is relative to fcc Sr (ferromagnetic in r²SCAN, unlike the real metal; the moments lower it by about 8 meV per atom), fcc Pd (ferromagnetic in r²SCAN, unlike the real metal; the moments lower it by about 10 meV per atom) and fcc Au.", "The relaxed crystal is itself among the listed phases, one from Alexandria.", "No lower state came from starting with parallel spins."]}, "run_times": {"relaxation_and_ground_state": ["The learned potential PET-MAD, first guess at the structure, which DFT may not use (8 atoms): 10 s on 4 vCPUs (Intel Xeon).", "r²SCAN single point, 5 runs (8 atoms): from 18 s (168 k-points, light settings) to 37 s (384 k-points) on 4 vCPUs (AMD EPYC), summing to 2.1 min.", "r²SCAN relaxation (8 atoms, 160 k-points, 5 steps): 16 s on 16 vCPUs (AMD EPYC).", "r²SCAN single point with band energies (8 atoms, 210 k-points, bands at 186 k-points): 25 s on 16 vCPUs (AMD EPYC).", "r²SCAN single point with density of states (8 atoms, 96 k-points, 768-point k-mesh for the density of states): 14 s on 16 vCPUs (AMD EPYC).", "r²SCAN+SOC single point with density of states (8 atoms, 96 k-points, 768-point k-mesh for the density of states): 56 s on 16 vCPUs (AMD EPYC).", "Together these used 39 vCPU-minutes."]}}